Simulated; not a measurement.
{"formula": "CeCu3Cr4O12", "space_group": "Im-3", "property": "magnetic moments under pressure", "method": {"name": "r²SCAN+U (U = 1 eV on Ce and 1 eV on Cr), from cells of slightly less and more volume with the shape and atoms relaxed, at 0 K", "program": "dft", "known_error": "In our tests of r²SCAN on three strongly magnetic metals, the net moment's fall with pressure was within 12% of the measured one in two of them, but three times too small in YFe₂, and in 29 crystals whose d ln m/d ln V was 1 or more, another meta-GGA found no magnetic order in half, and typically differed by a factor of two in the rest."}, "notes": ["The remaining notes are on the crystal's structure and ground state.", "r²SCAN binds monovalent Cu in oxides too weakly against divalent Cu and the metal, by about 0.1 eV for each Cu atom in our test against measurement. So it makes Cu₂O unstable against CuO and Cu, though the real one is stable.", "r²SCAN+U can choose the wrong magnetic order, or give one to a crystal that really has none."], "caution": "The crystal's structure or ground state is in some doubt; see the notes after the results.", "structure": {"cell": {"a": 7.302}, "sites": [["Ce", "2a", 0, 0, 0], ["Cu", "6b", 0, 0.5, 0.5], ["Cr", "8c", 0.25, 0.25, 0.25], ["O", "24g", 0, 0.1713, 0.3033]], "relaxed_in": "r²SCAN+U (U = 1 eV on Ce and 1 eV on Cr)", "starting_structure": "a calculated one from the Open Quantum Materials Database"}, "values": {"log_moment_slope_with_log_volume": 0.37, "hydrostatic_bulk_modulus_GPa": 228}, "ground_state": {"method": "r²SCAN+U", "program": "dft", "energy_above_hull_meV_per_atom": 1, "magnetic_order": "ferrimagnetic", "kind_of_order_is_decided_in_this_method": false}, "notes_on_the_results": {"notes": ["With 2% less and more volume (steps of 0.02 in ln V), and the shape and atoms relaxed, in the same magnetic order, the pressure changes by +4.77 and −4.36 GPa, which is a bulk modulus of 228 GPa.", "The integral of the spin density's size, which is 0.62 μB per atom, changes by −0.75% when squeezed and by +0.75% when stretched, so d ln m/d ln V is 0.37. The net moment changes by −0.001 and +0.001 μB per formula unit.", "The remaining notes are on the crystal's structure and ground state.", "The magnetic order is undecided, since the lowest states are too close to rank with confidence.", "In its magnetic order, a distortion strains the crystal by up to 0.5% and shifts atoms by up to 0.03 Å, which is averaged out in the structure that is given.", "The crystal comes out as a metal with its U, which suits insulators: a U favours moments, and an order of charges or orbitals that would open a gap can be missed."]}, "run_times": {"this_property": ["r²SCAN+U relaxation in a fixed cell, 7 runs (20 atoms, 500 k-points, spin-polarised): from 5.1 min (3 steps) to 10 min (7 steps) on 16 vCPUs (AMD EPYC), summing to 47 min."]}}